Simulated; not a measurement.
{"formula": "Ge2Se3S", "space_group": "Cm", "property": "large polarons", "method": {"name": "r²SCAN+rVV10, by Fröhlich's model and Feynman's solution of it, from the band masses, the Born charges and the vibrations at Γ, with the response to a field in r²SCAN", "program": "dft", "known_error": "In our tests on six simple semiconductors and halides, the electrons' coupling lay within 20% of the value that follows from measurements in five (listed by Devreese, arXiv:cond-mat/0004497) and was half of it in CuCl (whose measured phonon we took from memory), and holes, edges of d or f bands and compounds of Pb, Bi or Po weren't tested."}, "notes": ["Spin–orbit coupling is left out. Where the edge is made of the p, d or f levels of Se, it can change a mass severalfold, and the other values change with the mass.", "Masses are in electron masses, at the polar phonons' energy from each band edge, and α is the Fröhlich coupling. The model leaves out short-range forces, which can trap a carrier whatever its α.", "Here k is in the reciprocal vectors of the cell that is given.", "The remaining notes are on the crystal's structure and ground state.", "The gap in r²SCAN+rVV10 is typically 20 to 30% too narrow, by our tests."], "caution": "Some of these results are doubtful; see the notes after them.", "values": {"electron_frohlich_coupling": 0.543, "electron_polaron_binding_meV": 19, "electron_polaron_mass_m_e": 0.56, "hole_frohlich_coupling": 0.961, "hole_polaron_binding_meV": 34, "hole_polaron_mass_m_e": 1.9, "mean_longitudinal_polar_phonon_meV": 35}, "structure": {"cell": {"a": 10.997, "b": 6.062, "c": 6.196, "beta": 124.58}, "sites": [["Ge", "4b", 0, 0.2476, 0], ["Se", "2a", 0.1346, 0, 0.355], ["Se", "2a", 0.3659, 0, 0.081], ["Se", "2a", 0.6286, 0, 0.9065], ["S", "2a", 0.8751, 0, 0.6771]], "relaxed_in": "r²SCAN+rVV10", "starting_structure": "a calculated one from the Open Quantum Materials Database"}, "ground_state": {"method": "r²SCAN+rVV10", "program": "dft", "energy_above_hull_meV_per_atom": 43, "magnetic_order": "none"}, "notes_on_the_results": {"notes": ["ε∞ is 5.40 and ε₀ is 7.00, and 1/ε∞ − 1/ε₀, as a mean over directions, is 0.0376. The longitudinal polar modes that screen most lie between 17 and 44 meV.", "Electrons, at the zone-boundary point k = (1, 0, 0): the conductivity mass is 0.51, and α uses ⟨√m⟩² = 0.52. Summed over the polar modes, α is 0.54, and with a mean phonon of 35 meV the length √(ħ/2mω) is 14.5 Å. The polaron is bound by 19.2 meV, and its mass is 0.56.", "Holes, at a point near k = (0.69, 0, −0.65): the conductivity mass is 1.6, and α uses ⟨√m⟩² = 1.6. Summed over the polar modes, α is 0.96, and with a mean phonon of 35 meV the length √(ħ/2mω) is 8.2 Å. The polaron is bound by 34.1 meV, and its mass is 1.9. Another valley at Γ, 0.07 eV further from the gap, is left out.", "In this method a strain lowers the structure's energy, so it is mechanically unstable, and these values are for it undistorted.", "With so narrow a calculated gap, ε∞ and a light band's mass can be far off, and the polarons' values with them."]}, "run_times": {"this_property": ["r²SCAN+rVV10 finite-difference Γ-point phonons with their ground state (6 atoms, 5×5×5 k-mesh): 69 s on 16 vCPUs (AMD EPYC).", "r²SCAN DFPT permittivity and Born charges with their ground state (6 atoms, 5×5×5 k-mesh, 5×5×5 k-mesh for the density and further k-points of its own for the field's response): 20 s on 16 vCPUs (AMD EPYC).", "r²SCAN+rVV10 single point with band energies, 4 runs (6 atoms, 60 k-points): from 8 s (bands at 5 k-points) to 22 s (bands at 105 k-points) on 4 vCPUs (AMD EPYC), summing to 47 s.", "r²SCAN+rVV10 single point with band energies (6 atoms, 60 k-points, bands at 196 k-points): 12 s on 16 vCPUs (AMD EPYC).", "Together these used 30 vCPU-minutes."]}}